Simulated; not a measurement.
{"formula": "FeNi4Pt", "space_group": "C2/m", "property": "magnetic ground state among collinear orders", "method": {"name": "r²SCAN", "program": "dft", "known_error": "On metals of V to Ni other than oxides and halides in our tests, it told rightly whether a magnet has a net moment or is an antiferromagnet in 82 of 96, made strong magnets' net moments 14% too large on average, and gave moments to 13 of 22 that have no magnetic order. Its competing phases and elements may have used any of our builds. Put on one zero, their energies agreed within 0.13 meV per atom in nine of ten, but about one magnetic run in fifty ended in another state."}, "notes": ["The moments are spins alone, and a site's is that within a sphere whose radius is about 0.4 of its atom's shortest bond.", "A label such as Ni1 counts that element's sites, in the structure's order.", "The values with spin–orbit coupling rest on a further run, with no atom moved and the spins started along c. All the others leave it out.", "Moments that are too large can reverse the polarisation's sign, as they do in iron.", "r²SCAN puts the magnetic metals Cr, Fe and Co too low in energy beside many of their compounds, so one that has been made can seem unstable, most of all where that element is among its competing phases.", "In our tests r²SCAN made most magnetic metals' net moments too large, a few by over half. A weak moment can be several times too large, and even a large one may not be real."], "caution": "Some of these results are doubtful; see the notes after them.", "structure": {"cell": {"a": 8.003, "b": 3.597, "c": 5.117, "beta": 108.5}, "sites": [["Fe", "2a", 0, 0, 0], ["Ni", "4i", 0.3289, 0, 0.1591], ["Ni", "4i", 0.3355, 0, 0.6774], ["Pt", "2c", 0, 0, 0.5]], "relaxed_in": "r²SCAN", "starting_structure": "a calculated one from the Alexandria database"}, "values": {"magnetic_order": "ferromagnetic", "kind_of_order_is_decided_in_this_method": true, "net_moment_μB_per_formula_unit": 6.38, "magnetisation_T": 1.06, "site_moments_μB": {"Fe": 3.2, "Ni1": 0.79, "Ni2": 0.82, "Pt": 0.38}, "spin_polarisation_at_fermi_level_percent": -51, "with_spin_orbit": {"sizes_of_spin_moments_μB": {"Fe": 3.2, "Ni": 0.8, "Pt": 0.39}, "net_spin_moment_μB_per_formula_unit": 6.38}, "without_it_on_the_same_k_points": {"sizes_of_spin_moments_μB": {"Fe": 3.2, "Ni": 0.81, "Pt": 0.39}, "net_spin_moment_μB_per_formula_unit": 6.41}, "list_of_orders": [{"order": "parallel spins", "energy_meV_per_magnetic_atom": 0}, {"order": "spins opposed in none of the Fe–Fe pairs at 3.60 Å, none at 4.39 Å and all at 5.12 Å, with much smaller moments on Pt", "energy_meV_per_magnetic_atom": 60}, {"order": "spins opposed in none of the Fe–Fe pairs at 3.60 Å, all at 4.39 Å and all at 5.12 Å, with much smaller moments on some of the Ni and Pt", "energy_meV_per_magnetic_atom": 91}, {"order": "spins opposed in none of the Fe–Fe pairs at 3.60 Å, all at 4.39 Å and none at 5.12 Å, with much smaller moments on some of the Ni", "energy_meV_per_magnetic_atom": 94}, {"order": "spins opposed in all of the Fe–Fe pairs at 3.60 Å, half at 4.39 Å and all at 5.12 Å, with much smaller moments on Ni and Pt", "energy_meV_per_magnetic_atom": 106}]}, "ground_state": {"method": "r²SCAN", "program": "dft", "energy_above_hull_meV_per_atom": 19}, "notes_on_the_results": {"notes": ["By their coarse meshes of k-points, the list's energies can be several meV off.", "The polarisation is averaged over about 0.1 eV, and is negative since it favours the minority spin.", "The crystal's relaxation began in space group Immm with 6 atoms in the primitive cell, and didn't keep that symmetry.", "This is the lowest state found from 25 collinear starts. The list's distances and energies, per Fe or Ni atom, are from rougher runs with fewer k-points, on one structure close to the final one. With the two compared states relaxed and with the full k-points, the best other state lies 58 meV per Fe or Ni atom higher. The list leaves out further states, from +107 up.", "Parallel spins gain 120 meV per Fe or Ni atom by a distortion that changes the crystal's symmetry, to which an opposed order led, and the comparison allows for that."]}}